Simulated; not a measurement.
{"step": "CCCCC* → CCC* + C2*", "face": "Ru(10-15)", "about": "Part of a survey of atoms and small clusters of C, B, Si and P, some with N or O, which a precursor or co-reactant might leave in the thermal atomic layer deposition of Ru on itself. The slab was cut from the crystal at rev-vdW-DF2's lattice (a = 2.711, c = 4.276 Å), and is 7.2 Å thick, with its lowest 50% of atoms held. It has narrow (0001) terraces, between steps of both close-packed sorts. In rev-vdW-DF2's tests of this slab with Cl, CO and an adatom, a finer k-mesh than the energies' moved an energy of adsorption by up to 0.01 eV (0.6%), a wider cell (where the site was the same) by 0.01 eV (0.6%), and more held layers by 0.13 eV (7.0%), where the percentages are of those energies' mean size.", "method": "Plane-wave PAW DFT in our DFT code. rev-vdW-DF2 made the structures and vibrations, from starts that learned potentials proposed, and r²SCAN+rVV10, optB88-vdW and RPBE are single points on those structures. optB88-vdW is close kin to rev-vdW-DF2, so their agreement shows little, and RPBE has no dispersion, so it binds large fragments too weakly. A star marks what is adsorbed. Each fragment is alone in its cell on a clean face, where a film that grows is crowded and rough. Energies are electronic, with no zero-point energy unless they say so. The slab is Ru80, with its lowest 40 atoms held, in a cell of 1.35 nm² by 22.5 Å, with a dipole correction. Its k-mesh is 2×2 shifted for structures and 3×3 for energies, which are extrapolated from a Gaussian smearing of 0.2 eV. Each energy had a search for lower electronic states. rev-vdW-DF2's also tested for a magnet, and the other methods have spin only where it found one. Wavenumbers are with the slab held still, so by the reduced mass the stretch of a bond to one of its atoms is too low, by up to about half where that atom is much the lighter. Reactants and products are each at their lowest found, and apart, from runs that aren't among those timed here. Atoms count as bonded within 1.22 times the sum of their covalent radii plus 0.1 Å, and hollows of different stacking aren't told apart.", "search": "The learned potential PET-MAD began 18 scans and 40 guesses with the bonds half made, and refined the lowest, which it also tried at 24 other places. Another learned potential climbed from 32 copies of the lowest tops. DFT tried 2 of the lowest paths, and a lower one may exist. Moves between sites and conformers are taken to be faster than the step. One calculator jumped between all these structures, which is the likely cause of any warning on its trajectory's energy.", "known_errors": ["Against 15 barriers of small molecules on Ru, Rh, Ir and NiAl, derived from measurements (three are those of functionals that match molecular beams, one of them RPBE), the mean absolute error was 0.41 eV (46% of the mean size) in rev-vdW-DF2, 0.50 (55%) in r²SCAN+rVV10, 0.35 (39%) in optB88-vdW and 0.16 (18%) in RPBE. On average rev-vdW-DF2 put the 7 from the gas 0.56 eV (77%) too low, the 5 splittings on the surface 0.29 eV (31%) too low and the 3 recombinations 0.28 eV (22%) too high. In rev-vdW-DF2, 29 differences between them of over 0.2 eV (0.87 on average) were 58% off, and 86% had the right sign. So rev-vdW-DF2 missed our pass mark (0.2 eV and 25%, with differences under 50% off and 85% right in sign). RPBE met it. Trends between faces are barely tested. No measured case had a halogen, a precursor or a large ligand, or was on Mo or a silicide.", "No measured case had B, Si, P, a bare cluster or a C–C scission, and the error in an energy of formation grows with each atom.", "A random 162 steps were searched again on PET-MAD alone, about three times as hard and from another seed. In rev-vdW-DF2 its top was over 0.1 eV lower (about 14% of a typical barrier) in 24, and that much higher in 11. Only 10 of the lower ones were converged saddles that lead to the products, and those were at most 0.5 eV lower.", "As a test of the program alone, VASP made r²SCAN+rVV10 single points on the same structures for 1099 steps of smaller fragments without spin. Its barriers differed from our DFT code's by a mean 0.004 eV (0.6% of their mean size), and by at most 0.03."], "outcome": "The top is a saddle that was converged on DFT's forces, with a negative curvature along its mode. DFT relaxations from its two sides gave the structures before and after it. Those could stop at 0.05 eV/Å, so either may be a shelf and no true minimum.", "top_above_the_reactants_eV": {"rev-vdW-DF2": 0.76, "r²SCAN+rVV10": 0.74, "optB88-vdW": 0.78, "RPBE": 0.8, "range": "0.06 eV, 8% of their mean size (0.04 eV without RPBE)"}, "reaction_energy_eV": {"rev-vdW-DF2": -0.83, "r²SCAN+rVV10": -0.93, "optB88-vdW": -0.87, "RPBE": -0.88, "range": "0.10 eV, 11% of their mean size (0.10 eV without RPBE)", "signs": "agree"}, "rates": {"about": "By transition-state theory, at kT/h over the highest in free energy of the top and the two sides, with no tunnelling, diffusion or count of equivalent paths. Where two fragments meet, a constant is per site, and is to be multiplied by both coverages. The adsorbate's atoms vibrate harmonically on a rigid slab, with imaginary modes and those under 50 cm⁻¹ raised to that, which understates the entropy of what is loosely bound.", "°C": [200, 300, 400], "forward": {"rev-vdW-DF2_zero_point_change_to_the_top_eV": -0.04, "rev-vdW-DF2_prefactor_over_the_top_at_300_°C_per_s": "1.9e+13", "log10_rate_constant_per_s": {"rev-vdW-DF2": [5.6, 7.0, 8.0], "r²SCAN+rVV10": [5.8, 7.2, 8.1], "optB88-vdW": [5.4, 6.8, 7.8], "RPBE": [5.1, 6.6, 7.7], "range": [0.7, 0.6, 0.4], "range_without_RPBE": [0.4, 0.4, 0.3]}}, "backward": {"rev-vdW-DF2_zero_point_change_to_the_top_eV": -0.02, "rev-vdW-DF2_prefactor_over_the_top_at_300_°C_per_s": "6.0e+12", "log10_rate_constant_per_s": {"rev-vdW-DF2": [-4.0, -1.1, 1.0], "r²SCAN+rVV10": [-4.8, -1.7, 0.4], "optB88-vdW": [-4.7, -1.6, 0.5], "RPBE": [-4.9, -1.8, 0.4], "range": [0.9, 0.7, 0.6], "range_without_RPBE": [0.8, 0.6, 0.6]}}}, "in_rev-vdW-DF2": {"apart": {"CCCCC*": "C to 4 Ru; C to 2 Ru (×2); C to 3 Ru (×2)", "C2*": "C to 3 Ru; C to 4 Ru", "CCC*": "C to 3 Ru (×2); C to 2 Ru"}, "along_the_path": {"before": {"eV_against_the_top_on_the_structures_mesh": -0.42, "parting_C2–C3_Å": 1.43, "bonded": "C to 3 Ru (×5)"}, "top": {"eV_against_the_top_on_the_structures_mesh": 0.0, "parting_C2–C3_Å": 1.88, "bonded": "C to 2 Ru (×2); C to 3 Ru (×2); C to 4 Ru"}, "after": {"eV_against_the_top_on_the_structures_mesh": -0.23, "parting_C2–C3_Å": 2.46, "bonded": "C to 2 Ru (×3); C to 3 Ru; C to 4 Ru"}}, "at_the_top": {"bonds_to_the_slab_Å": {"C1–Ru(s)": [1.97, 2.03], "C2–Ru(s)": [2.03, 2.07, 2.21], "C3–Ru(s)": [2.01, 2.06, 2.36], "C4–Ru(s)": [2.13, 2.27], "C5–Ru(s)": [1.97, 2.11, 2.44, 2.51]}, "own_bonds_Å": {"C1–C2": 1.38, "C2–C3": 1.88, "C3–C4": 1.38, "C4–C5": 1.39}, "bader_charge_e": -1.83, "bader_charges_e": {"C1": -0.35, "C2": -0.44, "C3": -0.35, "C4": -0.28, "C5": -0.41}, "work_function_eV": {"clean": 4.87, "with_it": 5.04}, "d_band_centre_of_the_bonded_atoms_when_clean_eV": -1.45, "largest_move_of_a_slab_atom_Å": 0.27, "wavenumbers_cm-1": "347i 176 271 318 332 341 381 413 418 485 541 630 1056 1237 1415", "structure_Å": "C1 0.00 0.00 0.53; C2 -1.30 -0.19 0.09; C3 -2.45 1.24 0.48; C4 -1.74 2.42 0.45; C5 -0.44 2.90 0.41; Ru(s) 1.52 -1.10 -0.09; Ru(s) 1.14 1.58 -0.05; Ru(s) -0.79 -1.42 -1.50; Ru(s) -1.10 1.37 -1.46; Ru(s) -3.23 -0.32 -0.51; Ru(s) -3.57 2.56 -0.63; Ru(s) -1.40 4.06 -1.50; Ru(s) 0.87 4.29 -0.09"}}, "run_times": ["a search for a fragment's poses with the learned potential PET-MAD (85 atoms): 752 s on 16 vCPUs (Intel Xeon).", "a search for a step's saddles with the learned potential PET-MAD (85 atoms): 552 s on 16 vCPUs (AMD EPYC).", "rev-vdW-DF2 search for a saddle and its ends in our DFT code, with the learned potential PET-MAD choosing the steps (85 atoms): 2,082 s on 16 vCPUs (Intel Xeon).", "rev-vdW-DF2 relaxation of a slab in our DFT code (80 atoms): 45 s on 16 vCPUs (AMD EPYC).", "rev-vdW-DF2 single point on a slab in our DFT code, with a search for lower electronic states, 3 runs (80 to 85 atoms): 29 to 546 s each on 16 vCPUs (AMD EPYC, Intel Xeon).", "r²SCAN+rVV10 single point on a slab in our DFT code, with a search for lower electronic states, 2 runs (80 to 85 atoms): 156 to 315 s each on 16 vCPUs (AMD EPYC, Intel Xeon).", "optB88-vdW single point on a slab in our DFT code, with a search for lower electronic states, 2 runs (80 to 85 atoms): 54 to 78 s each on 16 vCPUs (AMD EPYC, Intel Xeon).", "RPBE single point on a slab in our DFT code, with a search for lower electronic states, 2 runs (80 to 85 atoms): 37 to 53 s each on 16 vCPUs (AMD EPYC).", "searches for saddles and their ends with a learned potential, and not DFT (85 atoms): 19 s on one shared H100.", "rev-vdW-DF2 force constants of an adsorbate by finite differences in our DFT code (85 atoms): 1,933 s on 16 vCPUs (Intel Xeon)."]}